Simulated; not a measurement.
{"material": "Hf on H-terminated diamond(001)", "family": "contacts to diamond", "design": {"semiconductor": "diamond", "face": "(001)", "contact": "Hf", "termination": "H"}, "name": "Hf on H-terminated diamond(001)", "semiconductor": "diamond", "semiconductor_face": "(001)", "contact": "Hf", "contact_structure": "hcp", "contact_space_group": "P6_3/mmc", "spin": "none, so any magnetic order is left out", "terminating_element": "H", "segregated_element": null, "method": "Periodic cells of alternating semiconductor and contact, each with two interfaces and its own orientation of the contact, which takes the strain. The learned potential PET-MAD chose each cell's endings and arrangement. Our DFT code then relaxed all but the semiconductor's middle in r²SCAN (PAW, 480 eV). A barrier joins r²SCAN's Fermi level to the bulk's HSE06 band edges through the electrostatic potential in that middle, with spin–orbit coupling in the valence edge. It and the interface energy are means of the cell's two interfaces. The interface energy is against the bulk semiconductor and the strained contact, whose strain energy is the learned potential's, at the chemical potentials given, which are in the middle of any range that is left free, and against the pure element for any added atoms. That with no reservoir has each cell at the potentials that favour it least, of those that the two crystals allow. A relaxation has settled once its forces are under 0.12 eV/Å and the next step promises under 0.03 eV, or once they are under 0.35 eV/Å and two steps have gained under 0.03 eV.", "check_against_measurements": {"summary": "This method failed its comparison with measurements on such contacts. Against published hole barriers of 38 contacts on bare or terminated diamond, it was 0.62 eV off (root mean square), and 0.31 eV too high on average. The difference between two contacts or terminations was 0.66 eV off, which ties with the 0.67 eV of predicting none. Compounds and interface energies are unchecked. That comparison came before terminated faces were made to keep their order, and a rerun of most of those cases was no better. The calculated gap is 5.30 eV, against a measured 5.47 (as quoted by Baumann and Nemanich, Journal of Applied Physics 83, 2072, 1998). So these values are this method's, and aren't known to be a real contact's.", "properties": {}}, "notes": ["with one cell, the barrier is that of the arrangement found, and another search could give a different one", "every interface is clean and at 0 K; the search lets the outer 3 to 4 Å of each crystal mix, which for a reactive metal can take up most or all of the contact, as that may be only 11 Å thick", "the search is short and can miss the lowest arrangement, and the barriers have no image lowering or band bending", "the k-mesh is shifted to leave out the zone's centre, so states at a band's very edge aren't sampled; a negative barrier means that the Fermi level lies in the band, and its size is rough", "VASP supplied the band edges' small steps from the k-mesh to the true extrema, and the spin–orbit shift", "each face has one terminating atom for each of its outer atoms, and the search favoured arrangements that keep that layer on it under the contact"], "electron_barrier_eV": 4.28, "hole_barrier_eV": 1.02, "hse06_band_gap_eV": 5.3, "interface_energy_J_per_m2": 2.17, "interface_energy_with_no_reservoir_J_per_m2": 2.17, "values_are": "means over the cells", "cells_without_a_result": 0, "barrier_standard_error_eV": 0.14, "barrier_standard_error_is": "from the 0.14 eV by which such a contact's cells usually scatter", "chemical_potentials_against_the_elements_eV": {"C": 0.0, "Hf": 0.0}, "cells": [{"contact_face": "(10-10)", "contact_strains_percent": [5.0, -0.2], "area_angstrom2": 50.7, "formula": "C168H16Hf30", "electron_barrier_eV": 4.28, "hole_barrier_eV": 1.02, "interface_energy_J_per_m2": 2.17, "k_mesh": [6, 4, 1], "largest_force_eV_per_angstrom": 0.318, "relaxation_settled": true, "thickest_mixed_layer_angstrom": 0.0, "contact_atoms": 30, "contact_atoms_over_3.6_angstrom_from_the_semiconductors": 30, "structure_from_the_learned_potential": {"lattice_angstrom": [[5.035, 0.0, 0.0], [0.0, 10.071, 0.0], [0.573, 2.077, 36.664]], "species": ["Hf", "Hf", "Hf", "Hf", "Hf", "Hf", "Hf", "Hf", "Hf", "H", "H", "H", "H", "H", "H", "H", "H", "C", "C", "C", "C", "C", "C", "C", "C", "C", "C", "C", "C", "C", "C", "C", "C", "C", "C", "C", "C", "C", "C", "C", "C", "C", "C", "C", "C", "C", "C", "C", "C", "C", "C", "C", "C", "C", "C", "C", "C", "C", "C", "C", "C", "C", "C", "C", "C", "C", "C", "C", "C", "C", "C", "C", "C", "C", "C", "C", "C", "C", "C", "C", "C", "C", "C", "C", "C", "C", "C", "C", "C", "C", "C", "C", "C", "C", "C", "C", "C", "C", "C", "C", "C", "C", "C", "C", "C", "C", "C", "C", "C", "C", "C", "C", "C", "C", "C", "C", "C", "C", "C", "C", "C", "C", "C", "C", "C", "C", "C", "C", "C", "C", "C", "C", "C", "C", "C", "C", "C", "C", "C", "C", "C", "C", "C", "C", "C", "C", "C", "C", "C", "C", "C", "C", "C", "C", "C", "C", "C", "C", "C", "C", "C", "C", "C", "C", "C", "C", "C", "C", "C", "C", "C", "C", "C", "C", "C", "C", "C", "C", "C", "C", "C", "C", "C", "C", "C", "H", "H", "H", "H", "H", "H", "H", "H", "Hf", "Hf", "Hf", "Hf", "Hf", "Hf", "Hf", "Hf", "Hf", "Hf", "Hf", "Hf", "Hf", "Hf", "Hf", "Hf", "Hf", "Hf", "Hf", "Hf", "Hf"], "cartesian_positions_angstrom": [[0.138, 8.827, -15.17], [0.136, 2.132, -15.174], [0.136, 5.453, -15.173], [2.659, 8.84, -13.352], [2.656, 2.141, -13.353], [2.656, 5.469, -13.353], [0.148, 0.466, -12.608], [0.148, 7.131, -12.607], [0.148, 3.8, -12.572], [1.268, 3.773, -9.832], [1.255, 1.266, -9.833], [3.779, 3.774, -9.825], [3.79, 8.817, -9.831], [1.255, 8.815, -9.823], [3.776, 6.291, -9.819], [3.774, 1.25, -9.829], [1.259, 6.296, -9.829], [0.812, 1.257, -8.826], [0.811, 3.775, -8.83], [4.231, 3.775, -8.823], [4.226, 6.3, -8.819], [4.229, 8.817, -8.827], [0.812, 8.815, -8.819], [4.229, 1.252, -8.828], [0.81, 6.296, -8.826], [1.165, 2.518, -8.018], [3.872, 5.035, -8.017], [1.168, 10.073, -8.013], [1.165, 5.033, -8.02], [1.164, 7.554, -8.017], [3.872, 10.071, -8.017], [3.87, 7.564, -8.015], [3.87, 2.513, -8.018], [2.518, 5.035, -7.21], [2.52, 10.068, -7.208], [2.521, 2.519, -7.211], [2.519, 7.554, -7.21], [5.038, 5.035, -7.028], [0.001, 10.073, -7.027], [5.037, 2.521, -7.026], [5.036, 7.555, -7.028], [2.522, 1.26, -6.283], [2.517, 6.296, -6.283], [2.517, 3.779, -6.279], [2.52, 8.81, -6.283], [0.003, 1.262, -6.176], [5.035, 3.778, -6.178], [5.033, 6.295, -6.177], [0.003, 8.812, -6.176], [3.766, 3.777, -5.339], [3.765, 1.256, -5.337], [1.276, 1.26, -5.34], [1.276, 8.814, -5.337], [1.27, 3.776, -5.339], [3.76, 6.294, -5.338], [1.27, 6.294, -5.338], [3.766, 8.811, -5.337], [3.76, 7.553, -4.447], [3.762, 5.035, -4.448], [1.274, 10.072, -4.449], [1.272, 5.035, -4.45], [3.762, 2.516, -4.451], [3.762, -0.002, -4.447], [1.274, 2.518, -4.449], [1.273, 7.554, -4.448], [2.518, 7.553, -3.561], [2.518, 0.0, -3.561], [2.518, 2.518, -3.561], [2.518, 5.036, -3.561], [0.0, 7.553, -3.561], [0.0, 0.0, -3.561], [0.0, 2.518, -3.561], [5.036, 5.036, -3.561], [2.518, 8.812, -2.67], [2.518, 1.259, -2.67], [2.518, 3.777, -2.67], [2.518, 6.294, -2.67], [0.0, 8.812, -2.67], [0.0, 1.259, -2.67], [5.036, 3.777, -2.67], [5.036, 6.294, -2.67], [3.777, 6.294, -1.78], [3.777, 8.812, -1.78], [3.777, 1.259, -1.78], [3.777, 3.777, -1.78], [1.259, 6.294, -1.78], [1.259, 8.812, -1.78], [1.259, 1.259, -1.78], [1.259, 3.777, -1.78], [3.777, 7.553, -0.89], [3.777, 10.071, -0.89], [3.777, 2.518, -0.89], [3.777, 5.036, -0.89], [1.259, 7.553, -0.89], [1.259, 10.071, -0.89], [1.259, 2.518, -0.89], [1.259, 5.036, -0.89], [0.0, 5.036, 0.0], [0.0, 7.553, 0.0], [0.0, 0.0, 0.0], [0.0, 2.518, 0.0], [2.518, 5.036, 0.0], [2.518, 7.553, 0.0], [2.518, 0.0, 0.0], [2.518, 2.518, 0.0], [0.0, 6.294, 0.89], [0.0, 8.812, 0.89], [0.0, 1.259, 0.89], [5.036, 3.777, 0.89], [2.518, 6.294, 0.89], [2.518, 8.812, 0.89], [2.518, 1.259, 0.89], [2.518, 3.777, 0.89], [1.259, 3.777, 1.78], [1.259, 6.294, 1.78], [1.259, 8.812, 1.78], [1.259, 1.259, 1.78], [3.777, 3.777, 1.78], [3.777, 6.294, 1.78], [3.777, 8.812, 1.78], [3.777, 1.259, 1.78], [1.259, 5.036, 2.67], [1.259, 7.553, 2.67], [1.259, 0.0, 2.67], [1.259, 2.518, 2.67], [3.777, 5.036, 2.67], [3.777, 7.553, 2.67], [3.777, 0.0, 2.67], [3.777, 2.518, 2.67], [2.518, 2.518, 3.561], [2.518, 5.036, 3.561], [2.518, 7.553, 3.561], [2.518, 0.0, 3.561], [5.036, 2.518, 3.561], [5.036, 5.036, 3.561], [5.036, 7.553, 3.561], [0.0, 0.0, 3.561], [5.036, 6.307, 4.448], [-0.002, 1.273, 4.448], [2.517, 8.799, 4.448], [5.034, 8.799, 4.448], [5.036, 3.762, 4.45], [2.517, 3.763, 4.448], [2.517, 6.307, 4.449], [2.518, 1.274, 4.45], [1.258, 6.306, 5.336], [1.258, 8.8, 5.334], [3.775, 8.799, 5.336], [1.259, 3.763, 5.339], [3.776, 6.307, 5.337], [1.258, 1.273, 5.337], [3.776, 1.273, 5.338], [3.776, 3.763, 5.337], [3.778, -0.0, 6.175], [1.257, 5.034, 6.174], [1.257, 0.001, 6.175], [3.774, 5.033, 6.176], [1.257, 7.552, 6.276], [3.775, 7.554, 6.279], [1.259, 2.518, 6.28], [3.777, 2.516, 6.281], [5.035, 10.071, 7.024], [2.518, 10.071, 7.024], [-0.001, 5.034, 7.023], [2.513, 5.036, 7.025], [2.517, 7.552, 7.205], [5.035, 7.554, 7.205], [5.035, 2.515, 7.207], [2.52, 2.516, 7.206], [2.513, 8.906, 8.012], [0.001, 8.906, 8.011], [2.513, 6.202, 8.012], [5.037, 6.201, 8.011], [0.0, 1.162, 8.017], [2.516, 1.164, 8.017], [2.515, 3.873, 8.016], [5.038, 3.871, 8.016], [3.775, 9.263, 8.812], [3.777, 5.849, 8.812], [3.775, 0.804, 8.818], [1.258, 5.846, 8.822], [3.775, 4.231, 8.816], [1.257, 9.264, 8.821], [1.258, 0.806, 8.827], [1.259, 4.231, 8.824], [1.26, 8.824, 9.822], [3.782, 1.25, 9.83], [1.258, 6.286, 9.825], [3.786, 6.287, 9.822], [3.782, 8.819, 9.822], [3.783, 3.786, 9.831], [1.26, 1.235, 9.834], [1.252, 3.805, 9.833], [3.227, 0.869, 12.584], [3.225, 4.166, 12.585], [3.225, 7.552, 12.638], [0.701, 2.52, 13.365], [0.708, 5.862, 13.378], [0.709, 9.253, 13.38], [3.224, 9.252, 15.181], [3.22, 2.512, 15.184], [3.223, 5.848, 15.181], [0.706, 0.84, 16.035], [0.706, 4.196, 16.029], [0.707, 7.556, 16.006], [3.226, 0.834, 17.933], [3.226, 4.185, 17.927], [3.226, 7.55, 17.917], [0.709, 2.514, 18.758], [0.709, 5.873, 18.742], [0.71, 9.222, 18.753], [3.228, 2.513, 20.664], [3.226, 5.873, 20.638], [3.228, 9.228, 20.66]]}, "structure_relaxed_in_r2scan": {"lattice_angstrom": [[5.035, 0.0, 0.0], [0.0, 10.071, 0.0], [0.638, 2.079, 36.7]], "species": ["Hf", "Hf", "Hf", "Hf", "Hf", "Hf", "Hf", "Hf", "Hf", "H", "H", "H", "H", "H", "H", "H", "H", "C", "C", "C", "C", "C", "C", "C", "C", "C", "C", "C", "C", "C", "C", "C", "C", "C", "C", "C", "C", "C", "C", "C", "C", "C", "C", "C", "C", "C", "C", "C", "C", "C", "C", "C", "C", "C", "C", "C", "C", "C", "C", "C", "C", "C", "C", "C", "C", "C", "C", "C", "C", "C", "C", "C", "C", "C", "C", "C", "C", "C", "C", "C", "C", "C", "C", "C", "C", "C", "C", "C", "C", "C", "C", "C", "C", "C", "C", "C", "C", "C", "C", "C", "C", "C", "C", "C", "C", "C", "C", "C", "C", "C", "C", "C", "C", "C", "C", "C", "C", "C", "C", "C", "C", "C", "C", "C", "C", "C", "C", "C", "C", "C", "C", "C", "C", "C", "C", "C", "C", "C", "C", "C", "C", "C", "C", "C", "C", "C", "C", "C", "C", "C", "C", "C", "C", "C", "C", "C", "C", "C", "C", "C", "C", "C", "C", "C", "C", "C", "C", "C", "C", "C", "C", "C", "C", "C", "C", "C", "C", "C", "C", "C", "C", "C", "C", "C", "C", "H", "H", "H", "H", "H", "H", "H", "H", "Hf", "Hf", "Hf", "Hf", "Hf", "Hf", "Hf", "Hf", "Hf", "Hf", "Hf", "Hf", "Hf", "Hf", "Hf", "Hf", "Hf", "Hf", "Hf", "Hf", "Hf"], "cartesian_positions_angstrom": [[0.13, 8.829, -15.186], [0.13, 2.118, -15.204], [0.13, 5.467, -15.204], [2.647, 8.828, -13.353], [2.646, 2.116, -13.348], [2.647, 5.468, -13.348], [0.129, 0.476, -12.562], [0.129, 7.106, -12.563], [0.129, 3.794, -12.567], [1.258, 3.776, -9.836], [1.253, 1.264, -9.837], [3.781, 3.777, -9.842], [3.797, 8.813, -9.834], [1.248, 8.809, -9.837], [3.788, 6.286, -9.839], [3.789, 1.263, -9.838], [1.252, 6.291, -9.84], [0.812, 1.258, -8.829], [0.809, 3.775, -8.832], [4.222, 3.779, -8.836], [4.223, 6.291, -8.831], [4.227, 8.812, -8.825], [0.814, 8.81, -8.828], [4.226, 1.258, -8.83], [0.81, 6.298, -8.833], [1.172, 2.518, -8.022], [3.864, 5.033, -8.02], [1.17, 10.07, -8.022], [1.169, 5.037, -8.027], [1.175, 7.552, -8.022], [3.867, 10.072, -8.021], [3.872, 7.55, -8.02], [3.866, 2.52, -8.025], [2.514, 5.036, -7.213], [2.519, 10.068, -7.213], [2.52, 2.516, -7.213], [2.523, 7.553, -7.213], [5.037, 5.036, -7.032], [0.001, 10.072, -7.03], [5.035, 2.518, -7.033], [5.042, 7.554, -7.029], [2.519, 1.256, -6.286], [2.516, 6.296, -6.286], [2.516, 3.776, -6.287], [2.519, 8.811, -6.284], [0.002, 1.26, -6.179], [5.036, 3.777, -6.181], [5.037, 6.295, -6.18], [0.004, 8.814, -6.179], [3.763, 3.775, -5.343], [3.765, 1.259, -5.34], [1.273, 1.257, -5.34], [1.275, 8.809, -5.338], [1.271, 3.777, -5.34], [3.764, 6.292, -5.342], [1.272, 6.294, -5.339], [3.767, 8.812, -5.341], [3.762, 7.552, -4.452], [3.762, 5.034, -4.452], [1.273, 10.069, -4.451], [1.273, 5.036, -4.45], [3.763, 2.518, -4.451], [3.762, -0.001, -4.452], [1.273, 2.517, -4.452], [1.273, 7.552, -4.449], [2.518, 7.553, -3.561], [2.518, 0.0, -3.561], [2.518, 2.518, -3.561], [2.518, 5.036, -3.561], [0.0, 7.553, -3.561], [0.0, 0.0, -3.561], [0.0, 2.518, -3.561], [5.036, 5.036, -3.561], [2.518, 8.812, -2.67], [2.518, 1.259, -2.67], [2.518, 3.777, -2.67], [2.518, 6.294, -2.67], [0.0, 8.812, -2.67], [0.0, 1.259, -2.67], [5.036, 3.777, -2.67], [5.036, 6.294, -2.67], [3.777, 6.294, -1.78], [3.777, 8.812, -1.78], [3.777, 1.259, -1.78], [3.777, 3.777, -1.78], [1.259, 6.294, -1.78], [1.259, 8.812, -1.78], [1.259, 1.259, -1.78], [1.259, 3.777, -1.78], [3.777, 7.553, -0.89], [3.777, 10.071, -0.89], [3.777, 2.518, -0.89], [3.777, 5.036, -0.89], [1.259, 7.553, -0.89], [1.259, 10.071, -0.89], [1.259, 2.518, -0.89], [1.259, 5.036, -0.89], [0.0, 5.036, 0.0], [0.0, 7.553, 0.0], [0.0, 0.0, 0.0], [0.0, 2.518, 0.0], [2.518, 5.036, 0.0], [2.518, 7.553, 0.0], [2.518, 0.0, 0.0], [2.518, 2.518, 0.0], [0.0, 6.294, 0.89], [0.0, 8.812, 0.89], [0.0, 1.259, 0.89], [5.036, 3.777, 0.89], [2.518, 6.294, 0.89], [2.518, 8.812, 0.89], [2.518, 1.259, 0.89], [2.518, 3.777, 0.89], [1.259, 3.777, 1.78], [1.259, 6.294, 1.78], [1.259, 8.812, 1.78], [1.259, 1.259, 1.78], [3.777, 3.777, 1.78], [3.777, 6.294, 1.78], [3.777, 8.812, 1.78], [3.777, 1.259, 1.78], [1.259, 5.036, 2.67], [1.259, 7.553, 2.67], [1.259, 0.0, 2.67], [1.259, 2.518, 2.67], [3.777, 5.036, 2.67], [3.777, 7.553, 2.67], [3.777, 0.0, 2.67], [3.777, 2.518, 2.67], [2.518, 2.518, 3.561], [2.518, 5.036, 3.561], [2.518, 7.553, 3.561], [2.518, 0.0, 3.561], [5.036, 2.518, 3.561], [5.036, 5.036, 3.561], [5.036, 7.553, 3.561], [0.0, 0.0, 3.561], [5.036, 6.308, 4.45], [-0.001, 1.273, 4.451], [2.518, 8.798, 4.451], [5.035, 8.798, 4.451], [5.036, 3.763, 4.451], [2.519, 3.763, 4.451], [2.518, 6.308, 4.451], [2.518, 1.273, 4.451], [1.259, 6.308, 5.34], [1.258, 8.799, 5.34], [3.776, 8.799, 5.341], [1.259, 3.765, 5.34], [3.777, 6.307, 5.339], [1.258, 1.273, 5.34], [3.776, 1.272, 5.34], [3.777, 3.765, 5.34], [3.778, 0.0, 6.179], [1.257, 5.036, 6.181], [1.259, 0.001, 6.178], [3.774, 5.036, 6.179], [1.259, 7.553, 6.286], [3.776, 7.552, 6.285], [1.259, 2.518, 6.286], [3.778, 2.519, 6.286], [5.036, 10.067, 7.03], [2.518, 10.067, 7.029], [-0.004, 5.039, 7.031], [2.516, 5.04, 7.032], [2.518, 7.553, 7.212], [5.035, 7.552, 7.212], [5.035, 2.522, 7.214], [2.519, 2.521, 7.212], [2.517, 8.899, 8.024], [0.001, 8.898, 8.024], [2.515, 6.207, 8.025], [5.036, 6.207, 8.024], [0.001, 1.17, 8.017], [2.517, 1.169, 8.016], [2.515, 3.869, 8.022], [5.037, 3.871, 8.024], [3.776, 9.253, 8.831], [3.776, 5.851, 8.83], [3.776, 0.803, 8.82], [1.258, 5.85, 8.837], [3.774, 4.231, 8.826], [1.259, 9.253, 8.836], [1.259, 0.802, 8.822], [1.259, 4.23, 8.834], [1.254, 8.83, 9.847], [3.784, 1.243, 9.831], [1.254, 6.272, 9.848], [3.784, 6.271, 9.846], [3.784, 8.832, 9.847], [3.784, 3.79, 9.837], [1.254, 1.224, 9.833], [1.255, 3.808, 9.845], [3.294, 0.887, 12.628], [3.294, 4.14, 12.631], [3.292, 7.551, 12.624], [0.773, 2.513, 13.392], [0.773, 5.869, 13.414], [0.773, 9.23, 13.413], [3.289, 9.231, 15.251], [3.289, 2.514, 15.268], [3.289, 5.868, 15.253], [0.77, 0.832, 16.045], [0.77, 4.194, 16.045], [0.77, 7.551, 16.047], [3.286, 0.832, 17.965], [3.286, 4.194, 17.965], [3.286, 7.553, 17.966], [0.768, 2.511, 18.794], [0.768, 5.873, 18.791], [0.768, 9.229, 18.795], [3.285, 2.51, 20.714], [3.286, 5.871, 20.711], [3.285, 9.233, 20.715]]}}], "run_times": ["structure search with the learned potential PET-MAD (214 atoms): 2,117 s on 16 vCPUs (AMD EPYC).", "r²SCAN relaxation in our DFT code (214 atoms): 915 s on 16 vCPUs (Intel Xeon).", "r²SCAN single point in our DFT code (214 atoms): 1,823 s on 16 vCPUs (Intel Xeon)."]}